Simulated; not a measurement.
{"material": "amorphous Ti₀.₆Ta₀.₄O₁.₈₉N₀.₂₁ on GaN", "family": "amorphous insulators on GaN and silicon carbide", "design": {"channel": "GaN", "host": "Ti", "guest": "Ta", "share": 0.4, "nitrogen": 0.1}, "what": "one cell of amorphous Ti₀.₆Ta₀.₄O₁.₈₉N₀.₂₁", "formula": "Ta13Ti20N7O62", "method": "Quenched from the melt with the learned potential PET-MAD, which also gave the vibrations, and relaxed with its cell in r²SCAN (our DFT code). The gap with vibrations is from one snapshot, so its difference from the gap at rest is noisy. A gap is at Γ. It passes over one filled level for every 20 anions, and up to as many empty ones that are spread over fewer than ten atoms. The optical permittivity is from r²SCAN in VASP.", "check_against_measurements": {"summary": "Barriers for holes were compared with 18 photoemission values from three groups, mostly of simple oxides on GaN. A change of insulator within one group's values was 0.63 eV off, against 1.03 eV for predicting no change, but among the metal oxides alone it was hardly better than predicting no change. Barriers for electrons failed the same check (1.6 eV off, no better than no change), and oxynitrides, the interface's own dipole and the other properties are unchecked.", "properties": {"barrier for holes": {"bar": "missed, with an error in a change of 0.63 eV, where 0.5 was allowed and predicting no change gives 1.03", "least_change_taken_as_resolved": "0.65 eV"}}, "failed": {"barrier for electrons": "an error in a change of 1.63 eV, against a bar of 0.50 and 1.60 for predicting no change"}}, "known_limit": "Against 12 measured cases on GaN and SiC, ten of this method's conduction edges were within about 0.8 eV, as often high as low. MgO's was about 3 eV too low, and that of an oxide of Al and Ti 1.5 eV too high. So a change in the barrier for electrons between insulators was no better than predicting none.", "caveats": ["By our own rule, a cell is partly crystallised if its cations' strongest Bragg peak is over half a perfect crystal's. Glassy ones have 0.15 to 0.4 of it, and some lie between.", "The hybrid's gaps of these glasses can miss those of real films by about 2 eV either way. Silica's is 9.9 eV against a measured 8.9 (Afanas'ev and Stesmans, 2000), and MgO's barriers on GaN are 2.3 eV for holes and 0.1 for electrons, against a measured 1.2 and 2.8 (Supardan and colleagues, 2019)."], "quench_ps": 14.1, "partly_crystallised": false, "density_g_cm3": 5.232, "optical_permittivity_zz": 4.81, "gap_ev": {"r2scan": 3.1, "hse06": 4.151, "dielectric_dependent_pbe0": 4.541, "dielectric_dependent_pbe0_with_vibrations": 3.982}, "cations": {"Ta": {"anions_around": 5.615, "median_bond_angstrom": 1.988}, "Ti": {"anions_around": 5.2, "median_bond_angstrom": 1.911}}, "largest_force_left_ev_angstrom": 0.041, "structure_from_learned_potential": {"lattice_angstrom": [[11.269, 0.0, 0.0], [0.0, 11.269, 0.0], [0.0, 0.0, 11.269]], "sites_fractional": [["O", 0.8644, 0.4323, 0.6399], ["Ta", 0.3533, 0.5876, 0.5191], ["Ti", 0.1674, 0.9571, 0.6401], ["O", 0.3921, 0.7271, 0.4339], ["Ta", 0.4644, 0.1173, 0.3639], ["O", 0.9329, 0.1981, 0.4132], ["O", 0.1288, 0.2882, 0.9829], ["Ta", 0.8814, 0.5876, 0.3267], ["O", 0.1058, 0.681, 0.8691], ["O", 0.7871, 0.8162, 0.5252], ["Ti", 0.2024, 0.0899, 0.2658], ["O", 0.7177, 0.5914, 0.4211], ["O", 0.2687, 0.7877, 0.2224], ["O", 0.9188, 0.8825, 0.8729], ["O", 0.9078, 0.4185, 0.1023], ["Ti", 0.5595, 0.3696, 0.6442], ["O", 0.0802, 0.9871, 0.3189], ["N", 0.8443, 0.6748, 0.7319], ["Ti", 0.6109, 0.8483, 0.1359], ["O", 0.6055, 0.0096, 0.1238], ["O", 0.7603, 0.4149, 0.9056], ["Ti", 0.0139, 0.2987, 0.0956], ["O", 0.689, 0.2913, 0.7148], ["O", 0.4521, 0.4106, 0.02], ["N", 0.4879, 0.4907, 0.5307], ["O", 0.9064, 0.7835, 0.2989], ["O", 0.0269, 0.8089, 0.0733], ["O", 0.4737, 0.2414, 0.25], ["O", 0.2059, 0.2081, 0.3683], ["O", 0.0189, 0.9216, 0.5816], ["Ti", 0.2939, 0.7293, 0.8081], ["Ti", 0.9859, 0.4838, 0.546], ["Ti", 0.0855, 0.8563, 0.924], ["N", 0.0884, 0.0282, 0.9279], ["O", 0.4821, 0.7639, 0.1007], ["O", 0.6948, 0.3943, 0.2607], ["O", 0.9031, 0.1851, 0.0261], ["Ti", 0.7843, 0.3064, 0.3712], ["O", 0.3832, 0.6286, 0.9214], ["Ti", 0.7495, 0.6689, 0.5818], ["O", 0.4213, 0.8046, 0.7655], ["O", 0.9108, 0.183, 0.785], ["O", 0.0423, 0.1762, 0.2088], ["O", 0.1143, 0.3806, 0.2287], ["O", 0.642, 0.2517, 0.0692], ["Ti", 0.6815, 0.9152, 0.4224], ["Ta", 0.7314, 0.1176, 0.087], ["O", 0.1279, 0.7821, 0.421], ["O", 0.2647, 0.1109, 0.1128], ["Ti", 0.3762, 0.1399, 0.685], ["Ta", 0.2797, 0.8432, 0.3822], ["O", 0.2153, 0.107, 0.6614], ["Ti", 0.6002, 0.4723, 0.4008], ["Ti", 0.8848, 0.7949, 0.1356], ["N", 0.9148, 0.4257, 0.38], ["Ti", 0.5457, 0.8753, 0.6852], ["O", 0.8617, 0.9751, 0.1602], ["O", 0.3329, 0.1486, 0.8559], ["Ti", 0.3237, 0.7218, 0.085], ["O", 0.6493, 0.8282, 0.2902], ["O", 0.6207, 0.0627, 0.3739], ["N", 0.3408, 0.0016, 0.3233], ["O", 0.6346, 0.5119, 0.0677], ["O", 0.4224, 0.1573, 0.5126], ["Ti", 0.9167, 0.0696, 0.8992], ["Ta", 0.9266, 0.0642, 0.2923], ["O", 0.2974, 0.6296, 0.6696], ["O", 0.758, 0.0509, 0.935], ["Ta", 0.5271, 0.54, 0.9228], ["O", 0.183, 0.8604, 0.7693], ["Ti", 0.0633, 0.298, 0.3778], ["Ta", 0.7719, 0.7687, 0.857], ["O", 0.2809, 0.9091, 0.543], ["Ta", 0.5432, 0.3747, 0.156], ["Ta", 0.9859, 0.5905, 0.8013], ["Ta", 0.9626, 0.8186, 0.4597], ["O", 0.4824, 0.0236, 0.7075], ["O", 0.7435, 0.8158, 0.0405], ["O", 0.0943, 0.3649, 0.5171], ["O", 0.5468, 0.4756, 0.7758], ["Ta", 0.2107, 0.1428, 0.9611], ["O", 0.0392, 0.6016, 0.2571], ["N", 0.9358, 0.6465, 0.4859], ["Ti", 0.8004, 0.5175, 0.0346], ["O", 0.5629, 0.8988, 0.5237], ["N", 0.6671, 0.3397, 0.4808], ["O", 0.4874, 0.4793, 0.2747], ["O", 0.2651, 0.5741, 0.1273], ["Ta", 0.8348, 0.3356, 0.7791], ["O", 0.2521, 0.8129, 0.9727], ["O", 0.8787, 0.6387, 0.9536], ["O", 0.9763, 0.4311, 0.844], ["O", 0.4339, 0.2913, 0.6902], ["O", 0.8526, 0.9734, 0.411], ["O", 0.8135, 0.6317, 0.1722], ["O", 0.2432, 0.5301, 0.4064], ["Ti", 0.1783, 0.529, 0.2518], ["O", 0.6113, 0.7041, 0.6352], ["O", 0.0691, 0.5651, 0.6586], ["O", 0.7937, 0.1755, 0.2442], ["O", 0.6814, 0.8817, 0.7762], ["O", 0.6399, 0.6657, 0.8962]]}, "structure_after_r2scan": {"lattice_angstrom": [[10.637, 0.288, 0.469], [0.288, 11.408, 0.02], [0.469, 0.02, 11.537]], "sites_fractional": [["O", 0.8939, 0.462, 0.6396], ["Ta", 0.3046, 0.5773, 0.5394], ["Ti", 0.156, 0.9545, 0.6447], ["O", 0.387, 0.6844, 0.4293], ["Ta", 0.43, 0.133, 0.3635], ["O", 0.9304, 0.2009, 0.4066], ["O", 0.1571, 0.265, 0.9899], ["Ta", 0.8745, 0.5918, 0.3303], ["O", 0.124, 0.6691, 0.8534], ["O", 0.783, 0.8149, 0.5254], ["Ti", 0.214, 0.0226, 0.249], ["O", 0.7057, 0.5992, 0.4277], ["O", 0.2411, 0.8354, 0.2284], ["O", 0.9124, 0.8931, 0.8676], ["O", 0.9227, 0.4158, 0.0897], ["Ti", 0.5524, 0.3739, 0.6513], ["O", 0.0599, 0.9681, 0.3333], ["N", 0.8692, 0.6873, 0.724], ["Ti", 0.5936, 0.8768, 0.1336], ["O", 0.5829, 0.0375, 0.1341], ["O", 0.7561, 0.4337, 0.8983], ["Ti", 0.028, 0.2865, 0.1005], ["O", 0.7079, 0.3128, 0.7034], ["O", 0.4492, 0.4241, 0.0373], ["N", 0.4453, 0.4745, 0.5446], ["O", 0.9011, 0.7843, 0.3022], ["O", 0.0045, 0.8042, 0.0666], ["O", 0.4709, 0.2565, 0.2553], ["O", 0.2312, 0.1656, 0.3369], ["O", 0.0082, 0.9246, 0.5776], ["Ti", 0.3031, 0.7309, 0.8206], ["Ti", 0.0179, 0.4821, 0.5161], ["Ti", 0.0732, 0.8597, 0.9195], ["N", 0.0854, 0.0241, 0.931], ["O", 0.467, 0.7886, 0.1042], ["O", 0.6921, 0.4153, 0.2725], ["O", 0.9072, 0.1857, 0.0326], ["Ti", 0.7842, 0.3219, 0.3723], ["O", 0.3877, 0.6357, 0.93], ["Ti", 0.7701, 0.666, 0.5864], ["O", 0.4256, 0.8302, 0.7835], ["O", 0.921, 0.1997, 0.7909], ["O", 0.0508, 0.1533, 0.2039], ["O", 0.1297, 0.3621, 0.2241], ["O", 0.6512, 0.2752, 0.0787], ["Ti", 0.6617, 0.9108, 0.4151], ["Ta", 0.7258, 0.1299, 0.0983], ["O", 0.1388, 0.7699, 0.431], ["O", 0.2847, 0.0501, 0.1004], ["Ti", 0.3829, 0.1285, 0.6755], ["Ta", 0.2998, 0.8267, 0.3962], ["O", 0.2083, 0.0956, 0.6709], ["Ti", 0.5777, 0.4872, 0.4136], ["Ti", 0.8609, 0.7997, 0.1488], ["N", 0.9218, 0.4317, 0.3801], ["Ti", 0.5507, 0.8575, 0.6766], ["O", 0.8441, 0.9876, 0.1694], ["O", 0.3516, 0.1056, 0.8469], ["Ti", 0.3053, 0.748, 0.1003], ["O", 0.6554, 0.8384, 0.27], ["O", 0.5902, 0.0574, 0.3845], ["N", 0.3609, 0.9785, 0.3254], ["O", 0.6369, 0.5235, 0.0767], ["O", 0.3902, 0.177, 0.5122], ["Ti", 0.9149, 0.085, 0.8993], ["Ta", 0.911, 0.069, 0.2954], ["O", 0.3204, 0.6587, 0.6777], ["O", 0.7495, 0.0676, 0.9455], ["Ta", 0.5367, 0.5379, 0.9283], ["O", 0.1735, 0.8594, 0.7685], ["Ti", 0.0861, 0.2706, 0.364], ["Ta", 0.776, 0.7727, 0.8554], ["O", 0.2823, 0.8988, 0.5426], ["Ta", 0.5393, 0.3935, 0.1691], ["Ta", 0.0122, 0.586, 0.7761], ["Ta", 0.9629, 0.8334, 0.4514], ["O", 0.5051, 0.0181, 0.6601], ["O", 0.7333, 0.8268, 0.0366], ["O", 0.1063, 0.3331, 0.4994], ["O", 0.5353, 0.4752, 0.7818], ["Ta", 0.228, 0.1105, 0.9629], ["O", 0.0416, 0.5924, 0.2394], ["N", 0.9445, 0.6456, 0.4725], ["Ti", 0.8135, 0.5266, 0.0339], ["O", 0.5412, 0.8549, 0.5068], ["N", 0.6596, 0.3579, 0.488], ["O", 0.4646, 0.4885, 0.2937], ["O", 0.2845, 0.6006, 0.1559], ["Ta", 0.8474, 0.3552, 0.7731], ["O", 0.2404, 0.8187, 0.9735], ["O", 0.8886, 0.6326, 0.9361], ["O", 0.0002, 0.4333, 0.8299], ["O", 0.4465, 0.271, 0.704], ["O", 0.8325, 0.9794, 0.4159], ["O", 0.8172, 0.6367, 0.1698], ["O", 0.1955, 0.5248, 0.4149], ["Ti", 0.1835, 0.5169, 0.2545], ["O", 0.6161, 0.6916, 0.6478], ["O", 0.124, 0.552, 0.6319], ["O", 0.7802, 0.1898, 0.2537], ["O", 0.681, 0.8782, 0.7722], ["O", 0.6436, 0.6672, 0.8962]]}, "run_times": ["r²SCAN and HSE06 on the channel's crystal in our DFT code (4 atoms): 11 s on 16 vCPUs (Intel Xeon).", "melt, quench and vibrations of the glass with PET-MAD, 6 runs (102 atoms): 1,533 to 1,703 s each on 4 vCPUs (AMD EPYC).", "r²SCAN relaxation of the glass in our DFT code, 6 runs (102 atoms): 271 to 496 s each on 16 vCPUs (AMD EPYC, Intel Xeon).", "levels of the glass in our DFT code, once with HSE06 and twice with dielectric-dependent PBE0, 6 runs (102 atoms): 257 to 975 s each on 16 vCPUs (AMD EPYC, Intel Xeon).", "melt and quench of the insulator on the channel with PET-MAD, 10 runs (285 atoms): 601 to 1,487 s each on 16 vCPUs (AMD EPYC, Intel Xeon).", "r²SCAN relaxation of the stack in our DFT code, 10 runs (375 atoms): 484 to 1,054 s each on 16 vCPUs (AMD EPYC, Intel Xeon)."]}